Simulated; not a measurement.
{"formula": "Au7Sn5", "space_group": "P-1", "property": "plasma frequency and Fermi velocity", "method": {"name": "r²SCAN", "program": "The DFT code and BoltzTraP2 26.3.1", "known_error": "In our tests on 28 metals, its plasma frequencies missed the measured ones by 13% in the median and were mostly too high, most of all in the magnets Fe and FeSn, at 1.7 and 2.6 times the measured."}, "notes": ["BoltzTraP2 interpolated the bands from 9802 irreducible k-points. The sums over the Fermi surface are at 300 K, without spin–orbit coupling. The plasma frequency is Drude's, unscreened. All electrons are taken to have one mean free path λ, which isn't calculated. Correlations that make electrons heavier are left out."], "structure": {"cell": {"a": 3.957, "b": 6.581, "c": 11.166, "alpha": 73.92, "beta": 82.69, "gamma": 72.4}, "sites": [["Au", "1a", 0, 0, 0], ["Au", "2i", 0.1353, 0.574, 0.7271], ["Au", "2i", 0.1652, 0.1663, 0.5064], ["Au", "2i", 0.1881, 0.7769, 0.2549], ["Sn", "1h", 0.5, 0.5, 0.5], ["Sn", "2i", 0.3599, 0.3285, 0.9587], ["Sn", "2i", 0.4768, 0.8988, 0.7321]], "relaxed_in": "r²SCAN", "starting_structure": "a calculated one from the Alexandria database"}, "values": {"plasma_frequency_eV": 6.44, "rms_fermi_velocity_1e5_m_per_s": 9.88, "resistivity_times_mean_free_path_1e-16_ohm_m2": 12.4, "lowest_plasma_frequency_eV": 5.6, "highest_plasma_frequency_eV": 6.94, "resistivity_times_mean_free_path_along_best_axis_1e-16_ohm_m2": 10.9, "resistivity_times_mean_free_path_along_worst_axis_1e-16_ohm_m2": 15.4}, "ground_state": {"method": "r²SCAN", "program": "dft", "energy_above_hull_meV_per_atom": 72, "magnetic_order": "none"}, "notes_on_the_results": {"notes": ["The plasma frequency is 6.94 eV at 6° from a, 6.69 normal to the ac plane and 5.60 at 13° from c, with a root mean square of 6.44. On their own k-mesh, these sums have 0.36 states per eV and atom at the Fermi level.", "The resistivity times λ is 10.9 × 10⁻¹⁶ Ω m² at 17° from the normal to the bc plane, 11.7 at 16° from b and 15.4 at 12° from c, with a harmonic mean of 12.4."]}, "run_times": {"this_property": ["r²SCAN single point with band energies, 24 runs (12 atoms, 180 k-points): from 14 s (bands at 164 k-points) to 98 s (bands at 817 k-points) on 16 vCPUs, summing to 15 min.", "BoltzTraP2, band interpolation and Boltzmann transport, 3 runs (12 atoms, 9 bands): from 22 s (164 irreducible k-points) to 40 s (1,178 irreducible k-points) on 4 vCPUs (AMD EPYC), summing to 96 s.", "BoltzTraP2, band interpolation and Boltzmann transport, 2 runs (12 atoms, 9 bands): 33 s (3,402 irreducible k-points) and 3.7 min (9,802 irreducible k-points) on 32 vCPUs (AMD EPYC).", "Together these used 6.4 vCPU-hours."]}}